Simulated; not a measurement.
{"formula": "Na2AgCuF6", "space_group": "P2_1/c", "property": "relaxed structure and formation energy", "method": {"name": "r²SCAN", "program": "dft", "known_error": "On oxides and halides in our tests, it missed measured formation enthalpies by 0.07 eV per atom and volumes by 1% on average. Its competing phases and elements may have used any of our builds. Put on one zero, their energies agreed within 0.13 meV per atom in nine of ten, but about one magnetic run in fifty ended in another state."}, "notes": ["The hull is built from a list of measured and predicted phases of these elements, in the same method. Most of those were relaxed by a learned potential and then loosely by DFT, which in a few left the potential's cell as it was.", "In our tests the cohesive energies of 22 transition metals missed by 0.4 eV per atom on average, and a compound carries its elements' errors in proportion.", "A label such as F1 counts that element's sites, in the structure's order.", "The formation energy is relative to bcc Na, fcc Ag, fcc Cu and F₂ molecules.", "Our list of phases has no other structure of this formula, so none was compared.", "Its gap is called direct or indirect in the zone of the magnetic cell, which is twice as large as the crystal's primitive cell and folds its bands.", "r²SCAN can choose the wrong magnetic order, or give one to a crystal that really has none."], "caution": "Some of these results are doubtful; see the notes after them.", "values": {"formation_energy_eV_per_atom": -2.169, "energy_above_hull_meV_per_atom": 0, "cohesive_energy_eV_per_atom": 3.59, "band_gap_eV": 0.5, "gap_is_direct": false, "least_direct_gap_eV": 0.58, "density_g_per_cm3": 4.37, "volume_Å3_per_atom": 12.58, "magnetic_order": "antiferromagnetic", "kind_of_order_is_decided_in_this_method": true, "net_moment_μB_per_formula_unit": 0.0, "dimensions_of_bonding": 3, "is_polar": false, "nearest_neighbours_Å": {"Cu–F": 1.91, "Ag–F": 2.23, "Na–F": 2.28}, "neighbours": {"Na": "7 F at 2.28 to 2.76 Å [1 more F at 3.14 Å]", "Ag": "6 F (2 at 2.23 and 4 at 2.38 Å) [AgF₆ octahedron, angles 81 to 99°]", "Cu": "6 F (2 at 1.91 and 4 at 1.93 Å) [CuF₆ octahedron]", "F1": "1 Cu at 1.93 Å, 1 Ag at 2.23 Å and 3 Na (1 at 2.30, 1 at 2.62 and 1 at 2.76 Å)", "F2": "1 Cu at 1.93 Å, 2 Na at 2.31 and 2.46 Å and 1 Ag at 2.38 Å", "F3": "1 Cu at 1.91 Å, 2 Na at 2.28 and 2.30 Å and 1 Ag at 2.38 Å"}, "shortest_distances_of_other_pairs_Å": {"Na–Ag": 3.19, "Na–Cu": 3.28, "Na–Na": 3.81, "Ag–Cu": 3.97}, "lowest_mixture_of_other_formulas": [{"formula": "Na3CuF6", "space_group": "P2_1/c", "share_of_atoms": 0.667, "formation_energy_eV_per_atom": -2.532, "structure_is_from": "the Materials Project"}, {"formula": "Ag3CuF6", "space_group": "P2_1/c", "share_of_atoms": 0.333, "formation_energy_eV_per_atom": -1.444, "structure_is_from": "OQMD"}], "energy_above_that_mixture_meV_per_atom": 0}, "structure": {"cell": {"a": 5.468, "b": 5.8, "c": 9.55, "beta": 123.83}, "sites": [["Na", "4e", 0.2191, 0.056, 0.7365], ["Ag", "2a", 0, 0, 0], ["Cu", "2d", 0.5, 0, 0.5], ["F", "4e", 0.1642, 0.1751, 0.4554], ["F", "4e", 0.2507, 0.7317, 0.4129], ["F", "4e", 0.4049, 0.0764, 0.2801]], "relaxed_in": "r²SCAN", "before_relaxation": {"source": "a calculated one from the Alexandria database", "space_group": "P2_1/c", "cell": {"a": 5.583, "b": 5.843, "c": 9.831, "beta": 124.51}, "sites": [["Na", "4e", 0.2269, 0.0588, 0.745], ["Ag", "2a", 0, 0, 0], ["Cu", "2d", 0.5, 0, 0.5], ["F", "4e", 0.1574, 0.1803, 0.4452], ["F", "4e", 0.2544, 0.7214, 0.4248], ["F", "4e", 0.3965, 0.06, 0.2748]]}}, "notes_on_the_results": {"notes": ["DFT reaches this structure both by itself and after a learned potential has taken the relaxation's first steps. No distortion of lower symmetry was looked for, except any that an order of spins or orbitals brings, so the crystal may be unstable against one.", "Through its 7 F, Na shares a face with 1 Ag, edges with 3 Na, 1 Ag and 3 Cu, and corners with 4 Na, 2 Ag and 1 Cu. Through its 6 F, Ag shares faces with 2 Na, edges with 2 Na, and corners with 4 Na and 6 Cu. Through its 6 F, Cu shares edges with 6 Na, and corners with 2 Na and 6 Ag.", "Without a U, the gap in r²SCAN of a compound with moments on an open d shell can be several times too narrow."]}, "run_times": {"relaxation_and_ground_state": ["The learned potential PET-MAD, first guess at the structure, which DFT may not use (20 atoms): 10 s on 4 vCPUs (AMD EPYC).", "r²SCAN single point, 3 runs (20 atoms): from 22 s (60 k-points, light settings) to 40 s (36 k-points, spin-polarised) on 4 vCPUs (Intel Xeon), summing to 87 s.", "r²SCAN single point, 16 runs (spin-polarised): from 5 s (20 atoms, 72 k-points, light settings) to 2.2 min (40 atoms, 80 k-points) on 16 vCPUs, summing to 7.4 min.", "r²SCAN relaxation, 2 runs (20 atoms, spin-polarised): 25 s (36 k-points, 5 steps) and 78 s (168 k-points, 9 steps) on 16 vCPUs (Intel Xeon).", "r²SCAN single point with band energies, 4 runs (40 atoms, 80 k-points, spin-polarised): from 98 s (bands at 27 k-points) to 2.9 min (bands at 64 k-points) on 16 vCPUs (Intel Xeon), summing to 8.2 min.", "Together these used 4.7 vCPU-hours."]}}